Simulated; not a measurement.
{"series": "Ti adatoms at steps of Hf", "what_changes": "the step", "about": "These values are gathered from the members' own records, and the series may have further members that aren't given here. A pair of members is compared in the methods that have both. The methods disagree on it if two put it in opposite orders, each by more than any stated margin, and it's otherwise too close to tell if one is within that margin. Signs are counted likewise. A percentage is null where the mean size is within the margin. Agreement between methods doesn't show that they're right.", "quantities": [{"quantity": "barrier for hopping along the step's foot, in eV", "methods_and_checks": ["Plane-wave PAW in the DFT code. Sites and paths were searched on a learned potential that was corrected to each member's first method, and were converged in every semilocal one, while any hybrid's values are single points. The steps lie only four to six rows apart, and wider terraces weren't tried. That, the slab's thinness and its k-mesh can each move a small value by a large part of itself. A barrier for hopping is the highest saddle on the lowest route that was found from the adatom's lowest site to a copy of it, less that site's energy. Against 5 measured barriers along steps, r²SCAN+rVV10's median error is 35% (0.27 eV), and against 10 measured Ehrlich–Schwoebel barriers it is 0.15 eV (120% of their mean size), with 0.68 eV the worst. PBEsol's are 39% and 136%, and RPBE's 30% and 98%. Always guessing the median measured value would err by 18% and 0.05 eV (44%), so both miss our marks. It was noticed afterwards that one measured descent probably counts from a trap at the step's brink. Counted so, r²SCAN+rVV10's median error falls to 0.10 eV (85%), which still misses. Real steps have kinks, at which descent can be easier."], "members": [{"member": "a B step (with a triangular microfacet) of Hf(0001)", "note": "Its own record lists a doubt.", "PBEsol": 0.023, "r²SCAN+rVV10": 0.089, "RPBE": 0.075}, {"member": "an A step (with a square microfacet) of Hf(0001)", "note": "Its own record lists a doubt.", "PBEsol": 0.538, "r²SCAN+rVV10": 0.422, "RPBE": 0.47}], "agreement": {"margin": 0.02, "all methods": {"on_each_member's_sign": {"agree": 2, "disagree": 0}, "on_each_pair's_order": {"agree": 1, "disagree": 0}}, "r²SCAN+rVV10 against PBEsol": {"on_each_member's_sign": {"agree": 2, "disagree": 0}, "on_each_pair's_order": {"agree": 1, "disagree": 0}, "mean_difference": -0.025, "mean_absolute_difference_as_percent_of_the_mean_size": 32.4, "mean_absolute_difference_in_changes_between_members_as_percent_of_their_mean_size": 35.3}, "RPBE against PBEsol": {"on_each_member's_sign": {"agree": 2, "disagree": 0}, "on_each_pair's_order": {"agree": 1, "disagree": 0}, "mean_difference": -0.008, "mean_absolute_difference_as_percent_of_the_mean_size": 21.4, "mean_absolute_difference_in_changes_between_members_as_percent_of_their_mean_size": 23.3}}}, {"quantity": "adsorption energy at the step's foot, in eV", "methods_and_checks": ["Plane-wave PAW in the DFT code. Sites and paths were searched on a learned potential that was corrected to each member's first method, and were converged in every semilocal one, while any hybrid's values are single points. The steps lie only four to six rows apart, and wider terraces weren't tried. That, the slab's thinness and its k-mesh can each move a small value by a large part of itself. An adsorption energy is from the clean slab and the free atom, and is negative where the atom binds. Against 26 measured adsorption energies of metal atoms, nearly all on metals, r²SCAN+rVV10's median error is 26% (0.53 eV; always guessing the measured median gives 15%), and it binds too strongly in 21. That misses our mark of 10%."], "members": [{"member": "a B step (with a triangular microfacet) of Hf(0001)", "note": "Its own record lists a doubt.", "PBEsol": -5.392, "r²SCAN+rVV10": -4.648, "RPBE": -4.47}, {"member": "an A step (with a square microfacet) of Hf(0001)", "note": "Its own record lists a doubt.", "PBEsol": -5.322, "r²SCAN+rVV10": -4.584, "RPBE": -4.406}], "agreement": {"margin": 0.02, "all methods": {"on_each_member's_sign": {"agree": 2, "disagree": 0}, "on_each_pair's_order": {"agree": 1, "disagree": 0}}, "r²SCAN+rVV10 against PBEsol": {"on_each_member's_sign": {"agree": 2, "disagree": 0}, "on_each_pair's_order": {"agree": 1, "disagree": 0}, "mean_difference": 0.741, "mean_absolute_difference_as_percent_of_the_mean_size": 13.8, "mean_absolute_difference_in_changes_between_members_as_percent_of_their_mean_size": 8.6}, "RPBE against PBEsol": {"on_each_member's_sign": {"agree": 2, "disagree": 0}, "on_each_pair's_order": {"agree": 1, "disagree": 0}, "mean_difference": 0.919, "mean_absolute_difference_as_percent_of_the_mean_size": 17.2, "mean_absolute_difference_in_changes_between_members_as_percent_of_their_mean_size": 8.6}}}]}